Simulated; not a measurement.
{"formula": "PrTl3", "space_group": "Pm-3m", "property": "plasma frequency and Fermi velocity", "method": {"name": "r²SCAN", "program": "Our DFT code and BoltzTraP2 26.3.1", "known_error": "In our tests on 28 metals, its plasma frequencies missed the measured ones by 13% in the median and were mostly too high, most of all in the magnets Fe and FeSn, at 1.7 and 2.6 times the measured."}, "notes": ["BoltzTraP2 interpolated the bands from 182 irreducible k-points. The sums over the Fermi surface are at 300 K, without spin–orbit coupling. The plasma frequency is Drude's, unscreened. All electrons are taken to have one mean free path λ, which isn't calculated. Correlations that make electrons heavier are left out.", "The remaining notes are on the crystal's structure and ground state.", "Pr is calculated as trivalent, with its 4f electrons held in the core, so their moment and levels are left out. Its PAW file is pslibrary's, regenerated with an added f projector that was set by agreement with VASP.", "The ground state's values with spin–orbit coupling are our DFT code's without it, plus the changes that VASP finds in r²SCAN, since our DFT code can't add it with our PAW files that hold 4f electrons in the core."], "caution": "The crystal's structure or ground state is in some doubt; see the notes after the results.", "values": {"plasma_frequency_eV": 5.49, "rms_fermi_velocity_1e5_m_per_s": 8.31, "resistivity_times_mean_free_path_1e-16_ohm_m2": 15.0}, "structure": {"cell": {"a": 4.819}, "sites": [["Pr", "1a", 0, 0, 0], ["Tl", "3c", 0, 0.5, 0.5]], "relaxed_in": "r²SCAN", "starting_structure": "a measured one from the Crystallography Open Database"}, "ground_state": {"method": "r²SCAN", "program": "our DFT code", "energy_above_hull_meV_per_atom": 0, "magnetic_order_without_4f_moments": "none"}, "notes_on_the_results": {"notes": ["On their own k-mesh, these sums have 0.47 states per eV and atom at the Fermi level.", "The remaining notes are on the crystal's structure and ground state.", "Learned potentials relaxed some other structures of this formula and put them higher, and DFT didn't calculate them, so one may still be lower.", "Spin–orbit coupling takes the ground state's density of states at the Fermi level from 0.47 to 0.59 per eV per atom."]}, "run_times": {"this_property": ["Our DFT code, r²SCAN single point with band energies, 5 runs (4 atoms, 500 k-points): from 5 s (bands at 40 k-points) to 12 s (bands at 320 k-points) on 4 vCPUs (AMD EPYC), summing to 44 s.", "BoltzTraP2, band interpolation and Boltzmann transport, 3 runs (4 atoms, 3 bands): from 8 s (85 irreducible k-points) to 9 s (40 irreducible k-points) on 4 vCPUs (AMD EPYC), summing to 25 s.", "Together these used 4.6 vCPU-minutes."]}}